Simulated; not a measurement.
{"formula": "CsOH", "space_group": "Pnma", "property": "electric field gradients and quadrupole couplings", "method": {"name": "r²SCAN", "program": "dft", "known_error": "In our tests on 74 crystals, 83 quadrupole couplings of various elements lay typically 10% from the measured ones, and within 25% four times in five, though small ones can be far off."}, "notes": ["The gradients are for atoms at rest. Vzz is the tensor's principal value of largest size. A coupling is the size of eQVzz/h, for the isotope's tabulated quadrupole moment Q (Stone, IAEA, INDC(NDS)-0833, 2021).", "Our tests had no ²H. Where water or a CH₃, NH₃ or NH₄ group turns, a measured coupling is an average, and can be far smaller.", "The remaining notes are on the crystal's structure and ground state.", "The gap in r²SCAN is typically 20 to 30% too narrow, by our tests."], "values": {"sites": {"Cs": {"Vzz_1e21_V_per_m2": 2.5, "asymmetry": 0.56, "isotope": "133Cs", "quadrupole_coupling_size_MHz": 0.208, "highest_NQR_line_MHz": 0.043}, "O": {"Vzz_1e21_V_per_m2": 12.4, "asymmetry": 0.04, "Vzz_axis": "towards a neighbouring H", "isotope": "17O", "quadrupole_coupling_size_MHz": 7.66, "highest_NQR_line_MHz": 2.3}, "H": {"Vzz_1e21_V_per_m2": 4.08, "asymmetry": 0.0, "isotope": "2H", "quadrupole_coupling_size_MHz": 0.282, "highest_NQR_line_MHz": 0.211}}}, "structure": {"cell": {"a": 4.502, "b": 4.332, "c": 11.414}, "sites": [["Cs", "4c", 0.2466, 0.25, 0.1117], ["O", "4c", 0.222, 0.25, 0.844], ["H", "4c", 0.377, 0.25, 0.7849]], "relaxed_in": "r²SCAN", "starting_structure": "a calculated one from the Materials Cloud three-dimensional crystals database, as copied in the data set Massive Atomic Diversity"}, "ground_state": {"method": "r²SCAN", "program": "dft", "energy_above_hull_meV_per_atom": 0, "magnetic_order": "none"}, "notes_on_the_results": {"notes": ["Among the atoms of O, Vzz lies along 2 different directions.", "By Löwdin's projections, O's p orbital along the axis of Vzz holds 1.46 electrons, and the two across it 1.78 each on average. These counts move charge from anions to cations, so they compare only between sites with like neighbours, and to about 0.03 electron. In our tests such counts followed large changes of a gradient, but not always those of about 10%."]}, "run_times": {"this_property": ["r²SCAN single point with electric field gradients (12 atoms, 160 k-points): 9 s on 4 vCPUs (AMD EPYC).", "r²SCAN single point (12 atoms, 160 k-points): 12 s on 4 vCPUs (AMD EPYC).", "Together these used 84 vCPU-seconds."]}}